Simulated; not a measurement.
{"formula": "La2MgS4", "space_group": "Pnma", "property": "spin–orbit splittings at the band edges", "method": {"name": "r²SCAN with spin–orbit coupling", "program": "dft", "known_error": "In our tests on 11 semiconductors with no atom heavier than tellurium, r²SCAN's split-off energies were typically 5% under the measured ones (in Carrier and Wei, arXiv:cond-mat/0403409), while its gaps are usually too narrow, and its spin splittings have had only one test against measurement (Sakano et al., arXiv:1205.3005)."}, "notes": ["The bands, and so the gap, were made self-consistent with spin–orbit coupling, with no atom moved.", "The crystal has an inversion, which with time reversal keeps every level twofold, so no band's spins are split.", "The remaining notes are on the crystal's structure and ground state.", "The gap in r²SCAN+rVV10 is typically 20 to 30% too narrow, by our tests."], "structure": {"cell": {"a": 14.031, "b": 8.392, "c": 6.666}, "sites": [["La", "4a", 0, 0, 0], ["La", "4c", 0.2261, 0.25, 0.4835], ["Mg", "4c", 0.4014, 0.25, 0.9177], ["S", "4c", 0.062, 0.25, 0.7369], ["S", "4c", 0.4094, 0.25, 0.277], ["S", "8d", 0.1714, 0.5226, 0.2419]], "relaxed_in": "r²SCAN+rVV10", "starting_structure": "a calculated one from the Materials Project"}, "values": {"r²SCAN_gap_without_the_coupling_eV": 3.21, "r²SCAN_gap_with_the_coupling_eV": 3.2, "valence_top_at": "Γ", "conduction_bottom_at": "Γ", "valence_spin_splitting_meV": 0, "valence_spin_splitting_coefficient_α_eV_Å": 0, "conduction_spin_splitting_meV": 0, "conduction_spin_splitting_coefficient_α_eV_Å": 0}, "ground_state": {"method": "r²SCAN+rVV10", "program": "dft", "energy_above_hull_meV_per_atom": 102, "magnetic_order": "none"}, "notes_on_the_results": {"notes": ["Without the coupling, neither edge is a threefold level that lies clear of the other bands, so no split-off energy is given.", "The remaining notes are on the crystal's structure and ground state.", "Another structure of this formula, one from the Materials Project in space group Pca2_1, lies 22 meV per atom below the crystal."]}, "run_times": {"this_property": ["r²SCAN single point (28 atoms, 18 k-points): 23 s on 4 vCPUs (AMD EPYC).", "r²SCAN single point (28 atoms, 48 k-points): 12 s on 16 vCPUs (AMD EPYC).", "r²SCAN single point with band energies, 2 runs (28 atoms, 18 k-points): 21 s (bands at 32 k-points) and 35 s (bands at 80 k-points) on 16 vCPUs (AMD EPYC).", "r²SCAN+SOC single point with band energies (28 atoms, 18 k-points, with a search for the band edges over many further k-points): 61 s on 16 vCPUs (Intel Xeon).", "Together these used 36 vCPU-minutes."]}}